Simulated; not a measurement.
{"formula": "Sc5CoZn4", "space_group": "P4/mmm", "property": "relaxed structure and formation energy", "method": {"name": "r²SCAN", "program": "our DFT code", "known_error": "On magnetic metals in our tests, it missed measured formation enthalpies by 0.08 eV per atom and volumes by 2% on average. Its competing phases and elements may have used any of our builds. Put on one zero, their energies agreed within 0.13 meV per atom in nine of ten, but about one magnetic run in fifty ended in another state."}, "notes": ["A learned potential took the relaxation's first steps, and DFT finished it. No distortion of lower symmetry was looked for, except any that an order of spins or orbitals brings, so the crystal may be unstable against one.", "The hull is built from a list of measured and predicted phases of these elements, in the same method. Most of those were relaxed by a learned potential and then loosely by DFT, which in a few left the potential's cell as it was.", "In our tests the cohesive energies of 22 transition metals missed by 0.4 eV per atom on average, and a compound carries its elements' errors in proportion.", "The states at the Fermi level are averaged over about 0.1 eV.", "A label such as Sc1 counts that element's sites, in the structure's order.", "The formation energy is relative to hcp Sc (ferromagnetic in r²SCAN, unlike the real metal; the moments lower that metal by about 40 meV per Sc atom), ferromagnetic fcc Co (lower in r²SCAN than its usual form) and hcp Zn.", "Our list of phases has no other structure of this formula, so none was compared.", "r²SCAN puts the magnetic metals Cr, Fe and Co too low in energy beside many of their compounds, so one that has been made can seem unstable, most of all where that element is among its competing phases. In our tests, the formation energies of CoSb, Co₂P, Zr₂Co, HfCo₂, FeGe, FeSi and Cr₃Si lay about 0.1 to 0.2 eV per atom above measured ones, but those of Pt's alloys with Cr or Fe (CrPt₃, FePt, FePt₃ and Fe₃Pt) lay about as far below.", "r²SCAN can give a metal moments that are too large, or that the real one lacks, and can choose the wrong order."], "caution": "Some of these results are doubtful; see the notes after them.", "structure": {"cell": {"a": 3.283, "c": 16.633}, "sites": [["Sc", "1a", 0, 0, 0], ["Sc", "2g", 0, 0, 0.2036], ["Sc", "2g", 0, 0, 0.4097], ["Co", "1d", 0.5, 0.5, 0.5], ["Zn", "2h", 0.5, 0.5, 0.1015], ["Zn", "2h", 0.5, 0.5, 0.3064]], "relaxed_in": "r²SCAN", "before_relaxation": {"source": "a calculated one from the Alexandria database", "space_group": "P4/mmm", "cell": {"a": 3.282, "c": 16.748}, "sites": [["Sc", "1a", 0, 0, 0], ["Sc", "2g", 0, 0, 0.2044], ["Sc", "2g", 0, 0, 0.4117], ["Co", "1d", 0.5, 0.5, 0.5], ["Zn", "2h", 0.5, 0.5, 0.1022], ["Zn", "2h", 0.5, 0.5, 0.3068]]}}, "values": {"formation_energy_eV_per_atom": -0.392, "energy_above_hull_meV_per_atom": 3, "cohesive_energy_eV_per_atom": 3.47, "band_gap_eV": 0.0, "states_at_fermi_level_per_eV_per_atom": 0.64, "unenhanced_sommerfeld_coefficient_mJ_per_K2_per_mol_of_atoms": 1.51, "density_g_per_cm3": 5.05, "volume_Å3_per_atom": 17.93, "magnetic_order": "ferromagnetic", "kind_of_order_is_decided_in_this_method": false, "net_moment_μB_per_formula_unit": 0.46, "dimensions_of_bonding": 3, "is_polar": false, "nearest_neighbours_Å": {"Sc–Co": 2.77, "Sc–Zn": 2.87}, "neighbours": {"Sc1": "8 Zn at 2.87 Å and 6 Sc (4 at 3.28 and 2 at 3.39 Å)", "Sc2": "8 Zn at 2.88 Å and 6 Sc (4 at 3.28, 1 at 3.39 and 1 at 3.43 Å)", "Sc3": "4 Co at 2.77 Å, 4 Zn at 2.89 Å and 6 Sc (1 at 3.00, 4 at 3.28 and 1 at 3.43 Å)", "Co": "8 Sc at 2.77 Å and 2 Zn at 3.22 Å", "Zn1": "8 Sc (4 at 2.87 and 4 at 2.88 Å) and 6 Zn (4 at 3.28, 1 at 3.38 and 1 at 3.41 Å)", "Zn2": "8 Sc (4 at 2.88 and 4 at 2.89 Å), 1 Co at 3.22 Å and 4 Zn at 3.28 Å"}, "shortest_distances_of_other_pairs_Å": {"Co–Co": 3.28}, "lowest_mixture_of_other_formulas": [{"formula": "ScZn", "space_group": "Pm-3m", "share_of_atoms": 0.6, "formation_energy_eV_per_atom": -0.407, "structure_is_from": "the Materials Project"}, {"formula": "Sc2CoZn", "space_group": "P4/mmm", "share_of_atoms": 0.4, "formation_energy_eV_per_atom": -0.376, "structure_is_from": "Alexandria"}], "energy_above_that_mixture_meV_per_atom": 3}, "repeats": [{"of": "relaxation and ground state", "report": ["VASP relaxed Sc₅CoZn₄ again in r²SCAN, from our DFT code's structure but with its own starting spins, with VASP's own PAW files and energies of the elements. Our DFT code's values are in brackets.", "It has space group P4/mmm, with a = 3.280 Å (3.283 Å), c = 16.674 Å (16.633 Å), and no atom shifted by more than 0.005 Å within the cell.", "Formation energy: −0.394 eV per atom (−0.392).", "Volume: 17.94 Å³ per atom (17.93).", "Gap: 0.00 eV (0.00).", "Net moment: 0.48 μB per formula unit (0.46).", "Largest site moment: 1.44 μB (1.43).", "Magnetism: undecided, since the lowest states are too close to rank with confidence. One has opposed spins and no net moment, and the results here are for another, which is ferromagnetic, with a net moment of 0.48 μB per formula unit (μ₀M = 0.031 T). The moments within atomic spheres, whose radii are about 0.4 of each atom's shortest bond and so grow with it, are Sc2 −0.03, Sc3 −0.19, Co 1.44 μB.", "No state is clearly lower than this one, of those found from ten collinear starts. On the structure relaxed from parallel spins, rougher runs with fewer k-points give the states these energies in meV per Co, by the share of Co–Co pairs that are opposed: none at 3.28 Å and all at 16.67 Å, −0.3; parallel, 0; none at 3.28 Å and half at 16.67 Å, +1.3; 1/4 at 3.28 Å and none at 16.67 Å, +82; all at 3.28 Å and all at 16.67 Å, +193. With the full k-points, and relaxed only where that promised a gain, the best other state lies 1.6 meV per Co lower. That is within these runs' error, and here parallel spins are shown. The list leaves out further states, from +108 up."], "run_times": {"this_calculation": ["The learned potential PET-OMat, finite-difference Hessian to precondition DFT's relaxation (10 atoms): 12 s on 4 vCPUs (AMD EPYC)."]}}], "notes_on_the_results": {"notes": ["The relaxed crystal is itself among the listed phases, one from Alexandria.", "The magnetic order is undecided, since the lowest states are too close to rank with confidence."]}, "run_times": {"relaxation_and_ground_state": ["The learned potential PET-OMat, first guess at the structure, which DFT may not use (10 atoms): 9 s on 4 vCPUs (AMD EPYC).", "Our DFT code, r²SCAN single point, 5 runs (10 atoms): from 11 s (288 k-points, light settings) to 33 s (484 k-points, spin-polarised) on 4 vCPUs (AMD EPYC), summing to 1.7 min.", "Our DFT code, r²SCAN single point, 10 runs (spin-polarised): from 15 s (10 atoms, 576 k-points, light settings) to 56 s (40 atoms, 144 k-points, light settings) on 16 vCPUs (AMD EPYC), summing to 4.5 min.", "Our DFT code, r²SCAN relaxation (10 atoms, 256 k-points, spin-polarised, 4 steps): 14 s on 16 vCPUs (AMD EPYC).", "Our DFT code, r²SCAN single point with band energies (10 atoms, 484 k-points, bands at 141 k-points, spin-polarised): 18 s on 16 vCPUs (AMD EPYC).", "Together these used 88 vCPU-minutes."]}}